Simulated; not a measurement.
{"formula": "BaSrAuAs", "space_group": "F-43m", "property": "band gap", "method": {"name": "HSE06, without phonons or spin–orbit coupling, but for the values that name the coupling", "program": "dft"}, "notes": ["HSE06's band edges were sought on its k-mesh, at points where the ground state's bands lie at or near their edges, and where its own levels pointed to a narrower gap. So a place that symmetry doesn't fix is usually taken from those bands, and is only rough.", "The change that spin–orbit coupling makes to the gap is from HSE06 made self-consistent with it.", "Coordinates of k are in the reciprocal axes of the conventional cell."], "structure": {"cell": {"a": 7.752}, "sites": [["Ba", "4a", 0, 0, 0], ["Sr", "4b", 0.5, 0.5, 0.5], ["Au", "4c", 0.25, 0.25, 0.25], ["As", "4d", 0.75, 0.75, 0.75]], "relaxed_in": "r²SCAN+rVV10", "starting_structure": "a calculated one from the Alexandria database"}, "values": {"band_gap_eV": 0.85, "gap_type": "indirect", "valence_top_at": "L", "conduction_bottom_at": "near k = (0.44, 0, 0)", "least_direct_gap_eV": 1.25, "least_direct_gap_at": "near k = (0.44, 0, 0)", "band_gap_with_spin_orbit_eV": 0.8, "least_direct_gap_with_spin_orbit_eV": 1.19}, "ground_state": {"method": "r²SCAN+rVV10", "program": "dft", "energy_above_hull_meV_per_atom": 44, "band_gap_eV": 0.76, "band_gap_with_spin_orbit_eV": 0.71, "magnetic_order": "none"}, "notes_on_the_results": {"on_the_method": {"known_error": "In our tests on 27 semiconductors to which it gave under 1 eV, HSE06 missed the measured gap by 0.2 eV on average."}}, "run_times": {"this_property": ["HSE06 single point with band energies, 2 runs (4 atoms): 13 s (3×3×3 k-mesh, bands at 2 k-points) and 20 s (5×5×5 k-mesh, bands at 3 k-points) on 16 vCPUs (AMD EPYC).", "HSE06+SOC single point with band energies (4 atoms, 3×3×3 k-mesh, bands at 2 k-points): 43 s on 16 vCPUs (AMD EPYC).", "Together these used 20 vCPU-minutes."]}}